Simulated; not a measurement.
{"formula": "RbLa9Ir4O24", "space_group": "I4/m", "property": "Mössbauer parameters", "of": {"nucleus": "193Ir"}, "method": {"name": "r²SCAN", "program": "dft", "known_error": "These runs use the DFT code's usual PAW data, as the ground state did."}, "notes": ["The hyperfine field rests on the calculated magnetic order, leaves out its orbital and dipolar parts, which can be as large, and isn't given as a value. It has hardly been tested at this nucleus, and may be several times off.", "Spin–orbit coupling is left out, which can move the gradients at and beside Ir. In our tests it moved some heavy elements' by next to nothing, and Bi's in Bi₂Se₃ by over half.", "The gradients are those of the magnetic state, whose order, uneven filling of the orbitals or slight distortion can give a site a gradient or an asymmetry that the structure's symmetry forbids.", "The gradient at Ir depends on how its open d shell is filled, which spin–orbit coupling, left out here, can change. In our tests on four salts of Fe with nearly degenerate d orbitals, the splittings were mostly 1.6 to 3 times too large.", "The remaining notes are on the crystal's structure and ground state.", "The ground state's band edges weren't searched for again with spin–orbit coupling, so its gap with that may be too wide. The ground state's two gaps alone don't show whether spin–orbit coupling has inverted the bands.", "The magnetic orders were compared without spin–orbit coupling, which is strong on Ir, and can change which is lowest.", "r²SCAN can choose the wrong magnetic order, or give one to a crystal that really has none."], "caution": "The crystal's structure or ground state is in some doubt; see the notes after the results.", "structure": {"cell": {"a": 7.729, "c": 17.964}, "sites": [["Rb", "2a", 0, 0, 0], ["La", "2b", 0, 0, 0.5], ["La", "16i", 0.1824, 0.3161, 0.3552], ["Ir", "4c", 0, 0.5, 0], ["Ir", "4e", 0, 0, 0.2603], ["O", "4e", 0, 0, 0.1512], ["O", "4e", 0, 0, 0.3728], ["O", "8h", 0.2074, 0.633, 0], ["O", "16i", 0.0602, 0.7554, 0.2656], ["O", "16i", 0.0987, 0.3675, 0.0879]], "relaxed_in": "r²SCAN", "starting_structure": "a measured one from the Crystallography Open Database"}, "values": {"sites": {"Ir1": {"isomer_shift_mm_per_s": -0.06, "quadrupole_splitting_mm_per_s": 0.79, "Vzz_1e21_V_per_m2": 4.92, "asymmetry": 0.53, "Vzz_axis": "at right angles to c", "contact_hyperfine_field_T": null}, "Ir2": {"isomer_shift_mm_per_s": 0.17, "quadrupole_splitting_mm_per_s": 3.46, "Vzz_1e21_V_per_m2": 21.8, "asymmetry": 0.43, "Vzz_axis": "at right angles to c (towards a neighbouring O)", "contact_hyperfine_field_T": null}}, "mean_isomer_shift_mm_per_s": 0.06}, "ground_state": {"method": "r²SCAN", "program": "dft", "energy_above_hull_meV_per_atom": 0, "magnetic_order": "antiferromagnetic", "kind_of_order_is_decided_in_this_method": false}, "notes_on_the_results": {"notes": ["The parameters are for atoms at rest. Velocities are for the γ ray of 73 keV. The splitting has the sign of eQVzz, for the ground level's tabulated quadrupole moment Q of +751 mb (Stone, IAEA, INDC(NDS)-0833, 2021). A site's number counts its element's sites in the structure's order.", "At Ir1 the calculation gives a contact hyperfine field of size 58.7 T.", "At Ir2 the calculation gives a contact hyperfine field of size 63.7 T.", "By Löwdin's projections in the DFT code, Ir1's d orbitals hold 6.79 electrons, and dxy + dx²−y² − (dxz + dyz)/2 − dz² is +0.36, with z along the axis of Vzz; Ir2's d orbitals hold 6.79 electrons, and dxy + dx²−y² − (dxz + dyz)/2 − dz² is +0.47, with z along the axis of Vzz. These counts move charge from anions to cations, so they compare only between sites with like neighbours, and to about 0.03 electron. A positive imbalance makes Vzz more positive, but uneven p orbitals, which aren't counted, often outweigh it.", "The isomer shift is against Ir metal, from the density at the nucleus by a straight line that is fitted to the measured shifts of 7 sites. So few sites make the known error itself unsure, and five of them are complex ions, which we calculated in salts of our own choice.", "The remaining notes are on the crystal's structure and ground state.", "In its magnetic order, a distortion shifts atoms by up to 0.03 Å, which is averaged out in the structure that is given.", "Without a U, the gap in r²SCAN of a compound with moments on an open d shell can be several times too narrow.", "By the formula's charges, its Ir has four 5d electrons, and in an octahedron spin–orbit coupling usually leaves such an ion with no moment (J = 0). So the real crystal may well have no moments on Ir, and no order of them. In our tests K₂OsBr₆ and Ba₂YIrO₆ kept their moments even with the coupling, though both are really non-magnetic (Warzanowski et al., doi:10.1103/PhysRevB.108.125120, 2023; and Hammerath et al., arXiv:1707.06027, 2017)."]}, "run_times": {"this_property": ["r²SCAN single point with electric field gradients (76 atoms, 64 k-points, spin-polarised): 4.5 min on 16 vCPUs (Intel Xeon).", "r²SCAN single point (76 atoms, 64 k-points, spin-polarised): 10 min on 16 vCPUs (AMD EPYC).", "Together these used 4.0 vCPU-hours."]}}